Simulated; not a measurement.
{"formula": "ZnAlAsS", "space_group": "R3m", "property": "a calculation that gave no result", "of": {"calculation": "a switching path"}, "method": {"name": "a switching path, for the crystal as relaxed in r²SCAN", "program": "The DFT code for the ground state"}, "notes": ["The remaining notes are on the crystal's structure and ground state.", "The gap in r²SCAN is typically 20 to 30% too narrow, by our tests."], "structure": {"cell": {"a": 3.932, "c": 19.068}, "sites": [["Zn", "3a", 0, 0, 0], ["Al", "3a", 0, 0, 0.4972], ["As", "3a", 0, 0, 0.8733], ["S", "3a", 0, 0, 0.3762]], "relaxed_in": "r²SCAN", "starting_structure": "a calculated one from the Alexandria database"}, "ground_state": {"method": "r²SCAN", "program": "dft", "energy_above_hull_meV_per_atom": 3, "magnetic_order": "none"}, "notes_on_the_results": {"notes": ["The polarisation would be the change from a reference, a non-polar structure halfway to the reversed crystal, and each one that DFT was given couldn't be relaxed, or changed too far as it relaxed. The search found only far references, which take a large shear, or a shift of over 1.2 Å for some atom or 0.56 Å as a root mean square. A real crystal may well not switch by so long a route."]}, "run_times": {"this_calculation": ["r²SCAN relaxation, 2 runs (4 atoms): 15 s (108 k-points, 15 steps) and 16 s (500 k-points, 6 steps) on 4 vCPUs (AMD EPYC).", "r²SCAN relaxation (4 atoms, 2,916 k-points, 5 steps): 11 s on 16 vCPUs (AMD EPYC).", "Together these used 5.0 vCPU-minutes."]}}